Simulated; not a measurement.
{"formula": "AcSbS3", "space_group": "P2_1/m", "property": "electric field gradients and quadrupole couplings", "method": {"name": "r²SCAN+rVV10", "program": "dft", "known_error": "In our tests on 74 crystals, 83 quadrupole couplings of various elements lay typically 10% from the measured ones, and within 25% four times in five, though small ones can be far off."}, "notes": ["The gradients are for atoms at rest. Vzz is the tensor's principal value of largest size. A coupling is the size of eQVzz/h, for the isotope's tabulated quadrupole moment Q (Stone, IAEA, INDC(NDS)-0833, 2021). A site's number counts its element's sites in the structure's order.", "Spin–orbit coupling is left out, which can move the gradients at and beside Sb. In our tests it moved some heavy elements' by next to nothing, and Bi's in Bi₂Se₃ by over half.", "We haven't compared a gradient at Ac with measurement, so the known error doesn't cover it.", "The remaining notes are on the crystal's structure and ground state.", "The gap in r²SCAN+rVV10 is typically 20 to 30% too narrow, by our tests."], "structure": {"cell": {"a": 5.571, "b": 6.697, "c": 7.191, "beta": 105.68}, "sites": [["Ac", "2e", 0.1799, 0.25, 0.2984], ["Sb", "2e", 0.4239, 0.25, 0.88], ["S", "2e", 0.8562, 0.25, 0.8767], ["S", "4f", 0.2995, 0.5216, 0.6555]], "relaxed_in": "r²SCAN+rVV10", "starting_structure": "a calculated one from the Alexandria database"}, "values": {"sites": {"Ac": {"Vzz_1e21_V_per_m2": -15.0, "asymmetry": 0.42}, "Sb": {"Vzz_1e21_V_per_m2": -27.4, "asymmetry": 0.07, "Vzz_axis": "at 60° to its shortest bond (to S)", "isotope": "121Sb", "quadrupole_coupling_size_MHz": 359, "highest_NQR_line_MHz": 108}, "S1": {"Vzz_1e21_V_per_m2": 13.6, "asymmetry": 0.22, "isotope": "33S", "quadrupole_coupling_size_MHz": 22.8, "highest_NQR_line_MHz": 11.5}, "S2": {"Vzz_1e21_V_per_m2": 12.9, "asymmetry": 0.1, "isotope": "33S", "quadrupole_coupling_size_MHz": 21.7, "highest_NQR_line_MHz": 10.9}}}, "ground_state": {"method": "r²SCAN+rVV10", "program": "dft", "energy_above_hull_meV_per_atom": 0, "magnetic_order": "none"}, "notes_on_the_results": {"notes": ["By Löwdin's projections, Sb's p orbital along the axis of Vzz holds 1.04 electrons, and the two across it 0.75 each on average. These counts move charge from anions to cations, so they compare only between sites with like neighbours, and to about 0.03 electron. In our tests such counts followed large changes of a gradient, but not always those of about 10%."]}, "run_times": {"this_property": ["r²SCAN+rVV10 single point with electric field gradients (10 atoms, 144 k-points): 43 s on 4 vCPUs (Intel Xeon).", "r²SCAN+rVV10 single point (10 atoms, 144 k-points): 61 s on 4 vCPUs (Intel Xeon).", "Together these used 6.9 vCPU-minutes."]}}